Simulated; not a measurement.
{"formula": "PtCuIn4", "space_group": "P4/mmm", "property": "surface energy and work function", "of": {"face": "(0 0 1)", "termination": "half a plane of Cu, with 2 In at 1.56 Å beneath it as cut"}, "method": {"name": "r²SCAN on a slab", "program": "dft", "known_error": "In our r²SCAN tests, work functions were 0.2 eV too low on average and up to 0.7 (37 faces of 16 crystals), and five elements' mean surface energies within 21% of measurement; compounds' are untested."}, "notes": ["The surface stress is rough: in our test on one face of a metal, it went from 0.8 to 1.9 N/m with the mesh and the thickness.", "The cut leaves half of one plane on each side, and a face that ends in a whole plane can have very different values.", "The cut breaks 19.8 Cu–In (2.74 Å) and 9.9 In–In (3.12 Å) bonds per nm², for the two new faces together.", "The slab is bare and stoichiometric. A learned potential (PET-OMat) chose its cut and starting positions, from which r²SCAN relaxed it. A reconstruction may have been missed, and no other thickness was tried.", "The values leave out spin–orbit coupling."], "values": {"surface_energy_J_per_m2": 1.02, "work_function_eV": 4.17, "tensile_surface_stress_averaged_over_directions_N_per_m": -0.2, "outer_atoms_move_out_from_slab_middle_A": {"Cu": -0.39}}, "structure": {"cell": {"a": 4.495, "c": 6.35}, "sites": [["Pt", "1a", 0, 0, 0], ["Cu", "1d", 0.5, 0.5, 0.5], ["In", "4i", 0, 0.5, 0.2545]], "relaxed_in": "r²SCAN", "starting_structure": "a calculated one from the Alexandria database", "slab": {"atoms": 24, "thickness_A": 12.7, "surface_cell": {"a": 6.36, "b": 6.36, "gamma": 90.0}}}, "ground_state": {"method": "r²SCAN", "program": "dft", "energy_above_hull_meV_per_atom": 0, "magnetic_order": "none"}, "notes_on_the_results": {"notes": ["Another cut of this face gives 1.0 J/m², as the mean of its two sides."]}, "run_times": {"this_property": ["The learned potential PET-OMat, first guess at the structure, which DFT may not use (6 atoms): 7 s on 4 vCPUs (Intel Xeon).", "The learned potential PET-OMat, screening and relaxations of candidate slabs, 3 runs (at most 112 atoms): from 38 s (1 face) to 4.2 min (13 faces) on 16 vCPUs, summing to 5.4 min.", "r²SCAN relaxation in a fixed cell, 5 runs (cell with vacuum): from 21 s (24 atoms, 36 k-points, 3 steps) to 53 s (36 atoms, 27 k-points, 4 steps) on 16 vCPUs, summing to 2.7 min.", "r²SCAN single point, 7 runs: from 12 s (12 atoms, 891 k-points) to 43 s (36 atoms, 65 k-points, cell with vacuum) on 16 vCPUs (AMD EPYC), summing to 3.4 min.", "r²SCAN single point, 2 runs (6 atoms): 19 s (1,755 k-points) and 40 s (1,638 k-points) on 4 vCPUs (AMD EPYC).", "Together these used 3.1 vCPU-hours.", "These runs were for 5 cuts of its faces together."]}}